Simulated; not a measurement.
{"material": "amorphous Ge₁₀Te₉₀ oxide", "nominal_atomic_percent": {"Ge": 3.33, "O": 66.67, "Te": 30.0}, "how_its_cells_were_made": "The learned potential PET-MAD-S 1.6 cooled 6 melts of about 100 atoms (starting temperature 2700 to 3300 K) at 60 to 72 K/ps, with its pressure corrected to DFT's, to 45% of their starting temperature, and then to 300 K in a few ps. VASP, in r²SCAN+rVV10 without spin, then relaxed each glass's atoms and volume at 0 K. Springs kept the hot anions from pairing. So fast a quench leaves more disorder than a real glass has, and the composition may really crystallise or unmix.", "cell": "Number 6 of 6. One cell's values scatter about the glass's.", "atoms_in_the_cell": {"Ge": 3, "O": 66, "Te": 30}, "structure": {"method": "A learned potential's quench, last relaxed in r²SCAN+rVV10 by our DFT code.", "cubic_cell_side_angstrom": 11.561, "positions_angstrom": {"Ge": [[5.31, 7.8, 9.28], [0.47, 0.67, 5.87], [3.12, 4.76, 6.46]], "O": [[1.11, 0.88, 10.13], [9.64, 5.96, 8.71], [0.64, 6.68, 0.3], [6.82, 3.29, 8.05], [11.53, 10.36, 8.86], [10.7, 7.43, 6.47], [4.77, 1.95, 1.36], [4.28, 1.06, 4.01], [6.48, 7.25, 4.51], [5.16, 4.46, 0.4], [6.04, 6.22, 9.72], [1.49, 7.74, 4.71], [3.25, 9.99, 0.61], [9.45, 3.6, 7.18], [7.48, 4.34, 10.69], [8.8, 6.66, 3.05], [2.07, 1.64, 2.76], [11.27, 0.31, 4.21], [4.46, 1.74, 8.41], [7.93, 4.82, 1.45], [5.15, 8.23, 1.98], [0.59, 9.24, 0.96], [2.06, 9.54, 7.1], [4.48, 4.99, 7.8], [4.71, 8.13, 10.99], [8.42, 1.06, 7.33], [0.22, 2.43, 5.93], [7.81, 9.36, 3.04], [10.22, 4.95, 4.71], [7.33, 9.7, 6.37], [4.67, 10.44, 7.31], [4.88, 10.99, 2.25], [4.19, 3.33, 5.85], [10.45, 8.72, 3.91], [3.8, 9.98, 4.64], [1.84, 8.74, 10.2], [8.43, 6.96, 11.05], [2.05, 0.23, 5.19], [8.84, 10.39, 8.68], [4.48, 5.85, 5.44], [10.02, 3.96, 2.23], [2.17, 3.63, 7.56], [2.59, 5.97, 9.92], [10.62, 8.11, 10.27], [6.42, 9.2, 9.24], [6.1, 1.31, 6.1], [3.68, 8.02, 8.51], [1.27, 4.21, 2.42], [2.81, 6.34, 2.74], [2.73, 2.9, 11.16], [8.77, 1.72, 4.5], [1.35, 0.77, 7.54], [8.03, 2.12, 1.02], [9.44, 9.82, 0.39], [5.89, 3.17, 3.22], [5.93, 7.41, 7.48], [2.36, 6.33, 7.0], [9.72, 0.79, 10.86], [0.22, 4.42, 10.08], [9.68, 0.35, 2.19], [5.41, 5.65, 2.74], [10.61, 11.35, 6.58], [6.63, 1.23, 10.1], [2.08, 4.71, 4.93], [0.31, 2.16, 0.9], [11.54, 5.04, 7.04]], "Te": [[0.4, 2.58, 2.8], [6.8, 10.59, 7.85], [3.77, 9.09, 6.38], [9.73, 5.5, 6.64], [1.9, 7.21, 8.6], [8.74, 4.77, 3.42], [5.79, 1.19, 2.76], [9.38, 0.02, 4.08], [1.26, 5.88, 3.7], [0.33, 3.26, 7.7], [5.73, 2.7, 9.56], [4.71, 7.15, 3.63], [10.47, 8.26, 0.66], [1.99, 1.35, 0.21], [10.07, 0.2, 8.46], [8.6, 0.1, 0.55], [2.19, 8.26, 0.39], [2.89, 11.32, 3.53], [8.94, 3.61, 0.33], [0.03, 8.72, 5.41], [1.5, 4.99, 11.24], [4.26, 1.56, 6.5], [5.88, 5.69, 6.76], [9.01, 7.6, 9.37], [8.25, 8.14, 4.31], [6.59, 5.86, 0.01], [1.74, 11.0, 8.85], [5.15, 9.62, 0.73], [4.5, 3.94, 2.12], [7.77, 2.56, 6.47]]}}, "density": {"method": "The volume that VASP's r²SCAN+rVV10 gave after the learned potential's quench.", "known_error": "It was 4% from the measured density (root mean square) in 45 oxide glasses and dense films.", "g_per_cm3": 5.48}, "thermal_conductivity": {"method": "Calculated by the harmonic theory of Allen and Feldman, in r²SCAN+rVV10 without spin, by our plane-wave PAW DFT code. That relaxed the cell's atoms again at its volume, to 0.003 eV/Å, and found its force constants by perturbation theory, at 500 eV and Γ. They were interpolated to 4×4×4 wavevectors, with the long-ranged forces of the Born charges. A mode's diffusivity sums its couplings to the others by the heat flux, and we gave that sum's delta function a Gaussian's standard deviation of 0.92 meV, which is four spacings of the lower half of the modes. The modes have Bose–Einstein statistics, and the structure is frozen at every temperature. Anharmonicity, the long free paths of sound waves, any electrons' heat and a film's interfaces are left out.", "known_error": "It usually reads low, and it failed its check on films. For about 55 bulk oxide glasses at room temperature, it gave a median 0.8 of the measured value, and 0.65 to 1.1 for eight in ten. About a quarter of those were measured as diffusivities, which we multiplied by our own heat capacities. For 19 oxide and nitride films the median was 0.8 too, but that range was 0.5 to 1.6, and it predicted the changes between one laboratory's films no better than assuming none. In–Zn and In–Ga–Zn oxides read 0.45 to 0.75, and no oxide of Hf or Zr could be checked. Other temperatures are nearly unchecked, and the cold values can be much lower still, as Si₃N₄'s was at 100 K.", "at_300_k_w_per_m_k": 0.516, "along_x_y_and_z_at_300_k_w_per_m_k": [0.472, 0.539, 0.538], "by_temperature_w_per_m_k": {"100 K": 0.305, "150 K": 0.386, "200 K": 0.444, "250 K": 0.485, "300 K": 0.516, "400 K": 0.556, "500 K": 0.578, "600 K": 0.592}}, "dielectric_response": {"method": "Perturbation theory in r²SCAN+rVV10 by our DFT code, on a shifted 2×2×2 mesh, with the ions' part from the harmonic modes at Γ. One soft mode can dominate that part in a cell.", "known_error": "These weren't themselves checked against measurements. In 356 oxide cells both constants were a median 2% above those of a method in VASP, whose static constant erred by about 25% against measured oxides. That one was 1.6 to 1.8 times too high for five of nine films with much La or Zr, and only 0.4 to 0.6 of the four highest measured constants, those of Nb₂O₅, SrTa₂O₆, LaLuO₃ and a bismuth borate.", "electronic_dielectric_constant": 4.49, "static_dielectric_constant": 21.8, "mean_born_charges_e": {"Ge": 4.32, "O": -2.17, "Te": 4.34}}, "run_times": ["r²SCAN+rVV10 relaxation, perturbation theory with a field and Allen–Feldman sums in our DFT code (99 atoms): 834 s on 16 vCPUs (AMD EPYC)."]}